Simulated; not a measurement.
{"formula": "CsMgPuSe3", "space_group": "Cmcm", "property": "band gap", "method": {"name": "HSE06, without phonons or spin–orbit coupling", "program": "dft", "known_error": "We have no test on such magnets, and in our tests on four magnetic dioxides of actinides HSE06 missed the measured gap by 0.3 eV on average."}, "notes": ["Whether the gap is direct is judged in the zone of the magnetic cell, which is twice as large as the crystal's primitive cell and folds its bands.", "Spin–orbit coupling, which is left out, splits a partly filled f shell, and may change this gap markedly.", "The remaining notes are on the crystal's structure and ground state.", "A partly filled 5f shell has several states in r²SCAN, and a calculation can end in one that is up to 0.1 eV per atom above the lowest, with another gap and another ranking of the magnetic orders.", "r²SCAN puts the filled 5f levels of plutonium too high and the empty ones too low, so the real gap may be much wider than r²SCAN's.", "r²SCAN+rVV10 can choose the wrong magnetic order, or give one to a crystal that really has none."], "caution": "The crystal's structure or ground state is in some doubt; see the notes after the results.", "values": {"band_gap_eV": 2.83, "gap_type": "indirect", "least_direct_gap_eV": 2.87, "band_gap_with_spin_orbit_eV": null}, "structure": {"cell": {"a": 4.359, "b": 15.621, "c": 11.316}, "sites": [["Cs", "4c", 0, 0.2593, 0.25], ["Mg", "4c", 0, 0.5377, 0.25], ["Pu", "4a", 0, 0, 0], ["Se", "4c", 0, 0.9456, 0.25], ["Se", "8f", 0, 0.3806, 0.5566]], "relaxed_in": "r²SCAN+rVV10", "starting_structure": "a calculated one from the Alexandria database"}, "ground_state": {"method": "r²SCAN+rVV10", "program": "dft", "energy_above_hull_meV_per_atom": 13, "band_gap_eV": 1.07, "band_gap_with_spin_orbit_eV": 0.78, "magnetic_order": "antiferromagnetic"}, "notes_on_the_results": {"notes": ["HSE06 with spin–orbit coupling isn't set up here for magnets. The change that the coupling makes in r²SCAN+rVV10 would leave a gap of 2.53 eV, but what it does to this partly filled shell there needn't hold in HSE06.", "The remaining notes are on the crystal's structure and ground state.", "The ground state's moments on plutonium are the spins alone, without the orbital moments that spin–orbit coupling brings. The real moments on plutonium, and their order, may be quite different, or they may vanish.", "The ground state's band edges weren't searched for again with spin–orbit coupling, so its gap with that may be too wide."]}, "run_times": {"this_property": ["HSE06 single point with band energies, 2 runs (24 atoms, 12 k-points, bands at 7 k-points, spin-polarised): 16 to 19 min each on 32 vCPUs (Intel Xeon).", "PBEsol+U single point, 2 runs (24 atoms, 4 k-points, spin-polarised): 44 s to 2.4 min each on 4 vCPUs (Intel Xeon).", "PBEsol+U search for the lowest filling of the orbitals (24 atoms, 4 k-points, spin-polarised, light settings): 14 min on 4 vCPUs (Intel Xeon).", "Together these used 20 vCPU-hours."]}}